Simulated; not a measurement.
{"formula": "Cu2ZnF6", "space_group": "Pnnm", "property": "band gap", "method": {"name": "HSE06, without phonons or spin–orbit coupling", "program": "dft", "known_error": "In our tests on 44 magnetic insulators of 3d metals, HSE06 missed the measured gap, mostly an edge of absorption, by 0.7 eV on average, and was usually too wide."}, "notes": ["HSE06's band edges were sought on its k-mesh, at points where the ground state's bands lie at or near their edges, and where its own levels pointed to a narrower gap. So a place that symmetry doesn't fix is usually taken from those bands, and is only rough.", "Excitations within a partly filled d shell can absorb light far below this gap.", "Coordinates of k are in the reciprocal axes of the conventional cell.", "The remaining notes are on the crystal's structure and ground state.", "r²SCAN can choose the wrong magnetic order, or give one to a crystal that really has none."], "values": {"band_gap_eV": 4.81, "gap_type": "indirect", "valence_top_at": "Γ", "conduction_bottom_at": "zone-boundary point k = (0.5, 0, 0.5)", "least_direct_gap_eV": 4.84, "least_direct_gap_at": "near k = (0.25, 0, 0.5)", "sizes_of_the_largest_moments_within_atomic_spheres_μB": {"Cu": 0.83}}, "structure": {"cell": {"a": 4.548, "b": 5.641, "c": 8.4}, "sites": [["Cu", "4e", 0, 0, 0.1796], ["Zn", "2c", 0, 0.5, 0], ["F", "4g", 0.1918, 0.1602, 0], ["F", "8h", 0.246, 0.1443, 0.332]], "relaxed_in": "r²SCAN", "starting_structure": "a calculated one from the Alexandria database"}, "ground_state": {"method": "r²SCAN", "program": "dft", "energy_above_hull_meV_per_atom": 44, "band_gap_eV": 1.42, "magnetic_order": "antiferromagnetic"}, "run_times": {"this_property": ["HSE06 single point (18 atoms, 32 k-points, spin-polarised): 42 s on 16 vCPUs (AMD EPYC)."]}}